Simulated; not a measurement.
{"formula": "SrHfO3", "space_group": "Pnma", "property": "relaxed structure and ground state", "method": {"name": "SCAN", "program": "VASP 6.6.1", "in_general": "The crystal is relaxed with density functional theory in VASP, a plane-wave PAW code, using SCAN, a meta-GGA functional, with spin. DFT starts from a learned potential's guess (PET-MAD or PET-OMat) where that lies near the starting structure, and from the starting structure too where the guess goes far. A few collinear magnetic orders are tried wherever a moment survives, and the relaxation keeps the starting symmetry unless such an order lowers it. All this is at 0 K, for perfectly ordered crystals, without zero-point energy, spin–orbit coupling, a Hubbard U or long-range dispersion forces. VASP gives the energies, forces and stresses, and our own optimiser moves the atoms and the cell, with the stress corrected for the finite cutoff."}, "values": {"volume_Å3_per_atom": 13.5, "density_g_per_cm3": 7.73, "formation_energy_eV_per_atom": -3.64, "band_gap_eV": 4.68, "least_direct_gap_eV": 4.68, "magnetic_order": "none"}, "structure": {"cell": {"a": 5.778, "b": 8.135, "c": 5.745}, "sites": [["Sr", "4c", 0.0284, 0.25, 0.4938], ["Hf", "4a", 0, 0, 0], ["O", "4c", 0.4846, 0.25, 0.5694], ["O", "8d", 0.2168, 0.5371, 0.7167]], "relaxed_in": "SCAN", "starting_structure": "a calculated one from the Materials Project", "before_relaxation": {"space_group": "Pnma", "cell": {"a": 5.777, "b": 8.141, "c": 5.761}, "sites": [["Sr", "4c", 0.0244, 0.25, 0.4948], ["Hf", "4a", 0, 0, 0], ["O", "4c", 0.4866, 0.25, 0.5663], ["O", "8d", 0.2193, 0.5348, 0.7193]]}}, "notes_on_the_results": {"notes": ["Relaxed SrHfO₃: space group Pnma, 20 atoms in the primitive cell, 13.50 Å³ per atom, 7.73 g/cm³", "Neighbours: Sr has 10 O at 2.52 to 3.25 Å [2 more O at 3.39 Å]. Hf has 6 O (2 at 2.07 and 4 at 2.08 Å) [HfO₆ octahedron]. O1 has 2 Hf at 2.07 Å (157° apart) and 4 Sr (2 at 2.52 to 2.67 and 2 at 3.17 to 3.25 Å). O2 has 2 Hf at 2.08 Å (157° apart) and 3 Sr (1 at 2.54, 1 at 2.78 and 1 at 2.88 Å). The shortest Sr–Hf distance is 3.40 Å.", "Formation energy: −3.640 eV per atom, from fcc Sr (space group Fm-3m, ferromagnetic in SCAN, unlike the real metal), hcp Hf (space group P6_3/mmc) and O₂ molecules.", "Magnetism: no moments survive from a start with parallel spins.", "Band gap (SCAN): 4.68 eV, direct, at Γ."]}, "run_times": {"this_calculation": ["VASP, SCAN single point, 2 runs (20 atoms): 8.2 min (72 k-points) and 33 min (24 k-points, spin-polarised, light settings) on 4 vCPUs.", "The learned potential PET-OMat, finite-difference Hessian to precondition DFT's relaxation (20 atoms): 8 s on 4 vCPUs (Intel Xeon).", "VASP, SCAN relaxation (20 atoms, 24 k-points, 5 steps): 14 min on 16 vCPUs (AMD EPYC).", "VASP, SCAN single point with band energies (20 atoms, 36 k-points, bands at 125 k-points): 19 min on 16 vCPUs (AMD EPYC).", "Together these used 11 vCPU-hours."]}}